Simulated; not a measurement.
{"material": "amorphous SiO₂/largely crystalline HfO₂ with an oxide layer of 50% Lu and 50% Pa", "family": "dipole layers between amorphous silica and largely crystalline hafnia", "design": {"dopant": "Lu", "codopant": "Pa", "share": 50}, "added_cations_1e14_per_cm2": {"Lu": 3.63, "Pa": 3.63}, "method": "Learned potentials made this structure. NEP89 quenched the two films, and PET-MAD relaxed them, and then, with every mass set to 25 u, melted the middle of the stack at 5000 K, held it at 3200 K for 4.5 ps, cooled it to 1400 K in 9 ps and then to 100 K, and relaxed it. r²SCAN at 500 eV (PAW, Γ point, dipole correction) then relaxed it for up to 12 steps, towards 0.12 eV/Å. Atoms tagged 0 stayed where the potentials put them, and those tagged 2 moved as one body. The undoped stacks' and crystalline oxides' values were calculated beforehand in the DFT code, with the same PAW files. A threshold shift is the vacuum step of a blank, which is the same stack with a layer of HfO₂, less this stack's.", "check_against_measurements": "This method missed its check: for six elements, differences between mean shifts were 0.32 V off, where 0.25 was allowed and predicting no change gives 0.44. That supports a large change's direction, and not its size. The other quantities are unchecked. No measured shift was compared for Lu. No measured shift was compared for Pa.", "limits": "There is no silicon channel, gate metal or fixed charge, and the layer was put at the interface by hand. The potentials have no explicit long-range electrostatics. PET-MAD's energies favour large dipoles more than r²SCAN's do, so it probably exaggerates differences between layers. The slab's free faces can set its gap. The melt's height is fixed by an assumed volume for each oxide, which the added thickness mostly repeats.", "note": "This is one small glass. Its step scatters from glass to glass by 0.6 to 1.2 V, depending on the layer, so only the mean of many is a prediction. A state's shares are as the DFT code divides it among the atoms, and another division would give other shares.", "zero_of_the_shifts": "The blank only adds HfO₂ to HfO₂, which should shift nothing, yet its vacuum step lies 0.26 ± 0.05 V from that of the stack with no layer, for an unknown cause. So the zero of these shifts is unsure by about that much, and those from the blank were mostly more negative than the measured ones.", "threshold_shift_of_all_cells_V": {"mean": 0.011, "standard_error": 0.061, "cells": 128, "mean_from_the_stack_with_no_layer": 0.276}, "r2SCAN": {"vacuum_step_hafnia_less_silica_eV": -1.055, "slab_gap_eV": 2.579, "highest_filled_state_shares": {"O": 0.91, "Si": 0.0, "Hf": 0.04, "Pa": 0.01, "Lu": 0.04}, "lowest_empty_state_shares": {"O": 0.11, "Si": 0.0, "Hf": 0.0, "Pa": 0.88, "Lu": 0.01}, "threshold_shift_V": -0.736, "largest_force_left_eV_per_angstrom": 0.075, "dopants": {"Lu": {"effective_coordination_number": 5.93, "oxygen_bond_angstrom": 2.239, "share_of_its_oxygens_on_Si": 0.48, "share_of_its_oxygens_on_Hf": 0.43}, "Pa": {"effective_coordination_number": 5.59, "oxygen_bond_angstrom": 2.195, "share_of_its_oxygens_on_Si": 0.33, "share_of_its_oxygens_on_Hf": 0.52}}, "Si_O_Si_bridges": 41, "oxygens_on_one_Si": 15, "O_O_bonds": 0}, "structure_from_the_learned_potentials": {"cell_angstrom": [10.5, 10.5, 29.0], "elements": "O O Si O Si O Si O O O O Si O Si O O Si O O O O O O Si O O O O Si O O O Si Si Si O O Si O O Si O Si O O Si Si O O Si O Si Si O Si Si O O O O O O O O O O O Si O O Si Si Hf O O Hf O Hf Hf O O O O O O Hf O Hf O O O O O Hf Hf O Hf Hf O O Hf Hf O O Hf Hf Hf O O Hf O Hf O O O O O O Hf Hf O O O Hf O Hf O O O O O O O O O O O O Hf O O O Hf Hf O O O Pa O O Lu O O O O Lu Pa O Pa O Pa O O O O O Lu Lu", "tags": "111000110001001010101111110011110111101001001100010100001011100110110101222222112212222211212222122111211211212111222212121211211121111121121121111111111111111111111111", "positions_angstrom": [[7.677, 6.671, 9.59], [2.968, 4.633, 10.028], [0.458, 6.195, 10.64], [10.055, 2.446, 8.866], [4.059, 4.326, 5.916], [10.076, 6.903, 7.708], [3.68, 3.02, 13.24], [8.155, 4.092, 10.188], [9.13, 8.247, 5.829], [6.52, 6.773, 7.671], [8.006, 0.011, 5.761], [5.807, 8.286, 11.51], [5.602, 4.932, 5.85], [1.937, 6.441, 5.608], [1.135, 7.364, 9.701], [5.473, 0.71, 6.499], [0.553, 4.729, 19.254], [7.048, 4.171, 7.903], [8.755, 1.106, 12.734], [9.766, 10.467, 7.614], [9.006, 0.438, 10.112], [5.726, 8.313, 9.894], [3.267, 2.712, 14.77], [3.335, 1.671, 9.356], [5.466, 5.124, 9.592], [9.408, 10.144, 15.393], [3.003, 5.303, 5.07], [2.064, 6.485, 7.233], [9.517, 0.225, 11.634], [8.551, 0.733, 20.298], [4.564, 2.742, 9.242], [3.815, 7.066, 14.833], [3.913, 1.186, 6.343], [8.841, 7.723, 12.394], [7.102, 5.075, 9.372], [0.587, 0.51, 12.022], [4.215, 4.509, 12.969], [9.46, 9.825, 6.124], [8.529, 4.645, 16.567], [7.665, 1.368, 7.956], [1.809, 9.397, 5.866], [9.521, 9.128, 11.935], [6.841, 5.403, 6.848], [6.835, 9.361, 7.875], [2.018, 2.394, 9.934], [9.717, 3.68, 9.909], [6.793, 7.977, 8.73], [0.389, 10.054, 5.34], [3.007, 0.001, 5.633], [4.215, 0.341, 11.984], [3.948, 2.685, 5.624], [4.152, 4.302, 8.986], [1.074, 7.456, 8.069], [0.328, 6.162, 5.303], [9.141, 1.09, 8.63], [9.542, 6.713, 6.181], [3.306, 10.075, 13.135], [3.537, 4.511, 7.397], [3.709, 0.487, 10.439], [1.708, 7.759, 12.862], [1.489, 5.376, 11.637], [3.166, 1.264, 7.788], [1.465, 8.93, 7.428], [0.019, 5.045, 9.532], [4.586, 1.808, 12.593], [2.218, 7.992, 5.104], [0.318, 3.316, 15.557], [9.204, 3.366, 15.898], [8.254, 5.712, 6.068], [0.08, 3.308, 11.256], [6.946, 0.243, 7.005], [1.847, 3.736, 10.947], [9.912, 8.879, 23.492], [2.908, 2.381, 21.924], [8.157, 4.785, 23.919], [8.161, 0.971, 22.404], [9.906, 2.384, 21.921], [4.659, 0.971, 22.407], [3.215, 5.233, 19.506], [6.866, 2.72, 18.794], [2.909, 7.629, 21.907], [1.16, 10.023, 23.924], [9.688, 10.335, 18.178], [8.163, 10.028, 23.925], [9.91, 5.102, 22.105], [6.411, 8.88, 23.496], [6.409, 10.356, 22.115], [1.162, 6.217, 22.387], [4.527, 1.634, 17.718], [9.157, 7.665, 13.972], [4.657, 10.027, 23.93], [1.296, 8.974, 15.906], [9.915, 7.63, 21.905], [2.911, 3.635, 23.505], [6.41, 3.638, 23.5], [8.158, 2.342, 23.876], [2.975, 2.019, 19.21], [9.908, 3.636, 23.503], [9.912, 10.356, 22.109], [4.398, 3.585, 20.114], [4.916, 10.155, 17.917], [5.485, 3.301, 17.062], [4.662, 2.34, 23.881], [6.162, 5.014, 18.087], [6.468, 8.043, 19.799], [1.16, 0.97, 22.403], [6.254, 4.233, 20.062], [1.645, 2.07, 17.492], [1.16, 7.581, 23.863], [4.96, 6.714, 16.651], [1.16, 4.779, 23.921], [8.235, 5.869, 18.113], [4.158, 0.709, 20.239], [6.89, 9.632, 14.371], [6.41, 5.103, 22.099], [8.163, 7.587, 23.858], [6.405, 2.382, 21.92], [2.912, 5.1, 22.107], [2.78, 9.527, 20.076], [8.161, 6.22, 22.385], [8.994, 1.988, 16.813], [4.662, 4.784, 23.921], [7.519, 5.986, 20.108], [2.91, 8.878, 23.495], [3.264, 6.557, 17.878], [3.152, 6.198, 13.169], [1.156, 2.336, 23.878], [4.858, 6.103, 20.294], [6.466, 7.173, 15.254], [1.069, 8.563, 19.38], [6.412, 7.632, 21.906], [1.295, 0.58, 20.303], [9.48, 4.639, 19.208], [3.43, 3.823, 17.985], [6.684, 7.436, 17.851], [6.978, 0.017, 16.825], [4.664, 7.586, 23.858], [6.506, 10.038, 19.181], [9.902, 9.619, 20.088], [2.91, 10.354, 22.111], [4.544, 4.832, 16.003], [2.783, 10.35, 18.22], [4.661, 6.218, 22.386], [7.833, 0.973, 18.444], [1.597, 3.579, 19.73], [8.423, 8.414, 19.862], [5.543, 9.856, 11.982], [1.13, 9.448, 13.661], [1.893, 5.344, 14.522], [2.23, 3.015, 12.416], [0.046, 2.406, 13.298], [4.467, 8.639, 19.398], [9.687, 6.632, 11.539], [7.257, 7.791, 12.046], [6.312, 2.509, 15.579], [7.635, 1.122, 14.815], [0.57, 0.544, 16.692], [4.671, 7.478, 12.324], [8.015, 8.478, 15.761], [0.994, 5.234, 17.711], [2.31, 4.149, 16.11], [9.42, 7.297, 17.23], [8.752, 2.998, 14.387], [1.292, 5.961, 20.129], [4.67, 8.861, 16.424], [1.095, 0.886, 14.571], [4.932, 8.784, 14.275], [1.17, 7.47, 17.548]]}, "structure_after_r2SCAN": {"cell_angstrom": [10.5, 10.5, 29.0], "elements": "O O Si O Si O Si O O O O Si O Si O O Si O O O O O O Si O O O O Si O O O Si Si Si O O Si O O Si O Si O O Si Si O O Si O Si Si O Si Si O O O O O O O O O O O Si O O Si Si Hf O O Hf O Hf Hf O O O O O O Hf O Hf O O O O O Hf Hf O Hf Hf O O Hf Hf O O Hf Hf Hf O O Hf O Hf O O O O O O Hf Hf O O O Hf O Hf O O O O O O O O O O O O Hf O O O Hf Hf O O O Pa O O Lu O O O O Lu Pa O Pa O Pa O O O O O Lu Lu", "tags": "111000110001001010101111110011110111101001001100010100001011100110110101222222112212222211212222122111211211212111222212121211211121111121121121111111111111111111111111", "positions_angstrom": [[7.681, 6.69, 9.582], [2.988, 4.726, 9.99], [0.448, 6.247, 10.626], [10.055, 2.446, 8.866], [4.059, 4.326, 5.916], [10.076, 6.903, 7.708], [3.774, 3.181, 13.14], [8.174, 4.109, 10.174], [9.13, 8.247, 5.829], [6.52, 6.773, 7.671], [8.006, 0.011, 5.761], [5.867, 8.421, 11.453], [5.602, 4.932, 5.85], [1.937, 6.441, 5.608], [1.141, 7.404, 9.691], [5.473, 0.71, 6.499], [0.685, 4.996, 19.092], [7.048, 4.171, 7.903], [8.842, 1.262, 12.619], [9.766, 10.467, 7.614], [9.038, 0.392, 10.086], [5.707, 8.343, 9.854], [3.425, 2.906, 14.69], [3.335, 1.733, 9.328], [5.487, 5.149, 9.587], [9.568, 10.365, 15.206], [3.003, 5.303, 5.07], [2.064, 6.485, 7.233], [9.599, 0.298, 11.596], [8.708, 1.068, 20.099], [4.575, 2.786, 9.224], [3.879, 7.322, 14.752], [3.913, 1.186, 6.343], [8.889, 7.824, 12.398], [7.117, 5.093, 9.368], [0.668, 0.604, 11.96], [4.253, 4.682, 12.834], [9.46, 9.825, 6.124], [8.711, 4.876, 16.376], [7.665, 1.368, 7.956], [1.809, 9.397, 5.866], [9.634, 9.228, 12.009], [6.841, 5.403, 6.848], [6.835, 9.361, 7.875], [2.035, 2.496, 9.883], [9.735, 3.715, 9.878], [6.793, 7.977, 8.73], [0.389, 10.054, 5.34], [3.007, 0.001, 5.633], [4.273, 0.473, 11.913], [3.948, 2.685, 5.624], [4.173, 4.344, 8.973], [1.074, 7.456, 8.069], [0.328, 6.162, 5.303], [9.141, 1.09, 8.63], [9.542, 6.713, 6.181], [3.374, 10.21, 13.056], [3.537, 4.511, 7.397], [3.705, 0.55, 10.395], [1.785, 7.909, 12.755], [1.492, 5.446, 11.604], [3.166, 1.264, 7.788], [1.465, 8.93, 7.428], [0.012, 5.095, 9.507], [4.658, 1.956, 12.479], [2.218, 7.992, 5.104], [0.476, 3.472, 15.367], [9.366, 3.59, 15.715], [8.254, 5.712, 6.068], [0.128, 3.382, 11.211], [6.946, 0.243, 7.005], [1.882, 3.838, 10.897], [10.07, 9.224, 23.286], [3.066, 2.726, 21.718], [8.315, 5.13, 23.713], [8.318, 1.316, 22.198], [10.064, 2.729, 21.715], [4.817, 1.316, 22.201], [3.365, 5.536, 19.344], [7.013, 3.031, 18.593], [3.066, 7.974, 21.701], [1.318, 10.368, 23.718], [9.811, 10.594, 17.993], [8.321, 10.373, 23.719], [10.068, 5.447, 21.898], [6.568, 9.225, 23.29], [6.566, 10.701, 21.909], [1.32, 6.562, 22.181], [4.677, 1.934, 17.548], [9.178, 7.743, 13.976], [4.814, 10.372, 23.724], [1.4, 9.221, 15.825], [10.073, 7.975, 21.698], [3.068, 3.98, 23.299], [6.567, 3.983, 23.294], [8.316, 2.687, 23.67], [3.123, 2.334, 19.047], [10.066, 3.981, 23.297], [10.069, 10.701, 21.903], [4.571, 3.897, 19.948], [5.022, 10.454, 17.752], [5.639, 3.581, 16.885], [4.819, 2.685, 23.674], [6.312, 5.329, 17.875], [6.612, 8.343, 19.595], [1.318, 1.315, 22.197], [6.408, 4.536, 19.887], [1.807, 2.376, 17.333], [1.318, 7.926, 23.657], [5.095, 6.946, 16.496], [1.318, 5.124, 23.715], [8.392, 6.099, 17.931], [4.314, 1.012, 20.04], [7.027, 9.852, 14.231], [6.568, 5.448, 21.893], [8.321, 7.932, 23.652], [6.563, 2.727, 21.714], [3.07, 5.445, 21.901], [2.926, 9.831, 19.905], [8.318, 6.565, 22.179], [9.17, 2.232, 16.662], [4.819, 5.129, 23.715], [7.684, 6.308, 19.907], [3.068, 9.223, 23.289], [3.383, 6.838, 17.726], [3.222, 6.392, 13.117], [1.314, 2.682, 23.671], [5.024, 6.418, 20.089], [6.546, 7.457, 15.11], [1.213, 8.877, 19.208], [6.57, 7.978, 21.7], [1.444, 0.897, 20.11], [9.614, 4.879, 19.047], [3.587, 4.131, 17.846], [6.876, 7.744, 17.649], [7.194, 0.238, 16.635], [4.821, 7.931, 23.652], [6.63, 10.362, 18.993], [10.052, 9.923, 19.92], [3.068, 10.699, 21.905], [4.658, 5.077, 15.829], [2.912, 10.657, 18.046], [4.818, 6.564, 22.18], [7.964, 1.266, 18.276], [1.746, 3.878, 19.59], [8.538, 8.776, 19.734], [5.613, 10.005, 11.882], [1.201, 9.569, 13.615], [1.972, 5.579, 14.477], [2.298, 3.122, 12.359], [0.185, 2.504, 13.215], [4.604, 8.952, 19.231], [9.691, 6.723, 11.517], [7.335, 7.97, 11.958], [6.45, 2.751, 15.415], [7.752, 1.346, 14.645], [0.712, 0.806, 16.579], [4.743, 7.627, 12.275], [8.11, 8.759, 15.694], [1.12, 5.445, 17.536], [2.434, 4.337, 16.0], [9.566, 7.54, 17.113], [8.88, 3.206, 14.223], [1.409, 6.275, 19.911], [4.808, 9.144, 16.291], [1.277, 1.012, 14.5], [5.062, 9.006, 14.168], [1.29, 7.697, 17.431]]}, "run_times": ["melt and quench of 2 cells with the learned potential PET-MAD, 64 runs (168 atoms): 2,762 to 5,632 s each on 4 vCPUs (AMD EPYC, Intel Xeon).", "r²SCAN relaxation, 128 runs (168 atoms): 359 to 2,607 s each on 16 vCPUs (AMD EPYC, Intel Xeon).", "HSE06 single point, 4 runs (168 atoms): 468 to 1,078 s each on 16 vCPUs (AMD EPYC, Intel Xeon)."]}